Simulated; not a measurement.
{"formula": "Mo2CoPt", "space_group": "Pmm2", "property": "Bader charges", "method": {"name": "r²SCAN, with Bader's analysis of the density", "program": "our DFT code", "known_error": "In our tests on over 100 crystals, our DFT code's and VASP's mean charges of an element differed by 0.01 e in the median, and by about 0.3 e at most, in perchlorates, where our DFT code's match a calculation with all the electrons."}, "notes": ["A Bader charge is not an oxidation state: in a salt it's usually smaller, and in an alloy it also counts how the atoms share the space.", "Our own script averages the atoms' charges, and gives any maximum of the density on a bond between two like atoms of a non-metal or metalloid to those atoms.", "Electrons between the atoms, as in an electride, count as an atom's unless the density has a maximum there.", "The values leave out spin–orbit coupling.", "The remaining notes are on the crystal's structure and ground state.", "r²SCAN puts the magnetic metals Cr, Fe and Co too low in energy beside many of their compounds, so one that has been made can seem unstable, most of all where that element is among its competing phases.", "r²SCAN can give a metal moments that are too large, or that the real one lacks, and can choose the wrong order."], "structure": {"cell": {"a": 2.707, "b": 4.383, "c": 4.798}, "sites": [["Mo", "1a", 0, 0, 0], ["Mo", "1b", 0, 0.5, 0.3343], ["Co", "1c", 0.5, 0, 0.483], ["Pt", "1d", 0.5, 0.5, 0.821]], "relaxed_in": "r²SCAN", "starting_structure": "a calculated one from the Alexandria database"}, "values": {"mean_charges_e": {"Mo": 0.62, "Co": -0.19, "Pt": -1.05}, "mean_basin_volumes_Å3": {"Mo": 13.6, "Co": 12.2, "Pt": 17.5}}, "ground_state": {"method": "r²SCAN", "program": "our DFT code", "energy_above_hull_meV_per_atom": 81, "magnetic_order": "antiferromagnetic"}, "run_times": {"this_property": ["Our DFT code, r²SCAN single point with Bader charges (8 atoms, 891 k-points, spin-polarised): 42 s on 16 vCPUs (AMD EPYC)."]}}